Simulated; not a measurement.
{"property": "core-level binding energies and their shifts (XPS)", "surface": "bare monoclinic HfO₂(-111)", "species": "SiBr4 (silicon tetrabromide), after a reaction on the surface. It is split into Br3Si (bonded to the surface's Hf and O) and Br (bonded to the surface's Hf). Within the adsorbate 1 Br–Si bond opened.", "structure_from": "r²SCAN+rVV10 in our DFT code relaxed it, after a search with a learned potential. That search was for the whole adsorbate and met this product on the way, so other products may lie lower, and the barrier to it wasn't calculated. In that functional it lies at -3.16 eV from the clean slab and the free adsorbate.", "series": ["Core levels of the products of the adsorption of the compounds SiX4 on bare monoclinic HfO₂(-111), changing the ligands", "Core levels of the products of the adsorption of SiBr4 on bare oxides, changing the oxide", "Core levels of the products of the adsorption of SiBr4 on monoclinic HfO₂(-111), changing how the surface is ended"], "slab": "The slab was cut from the bulk crystal, with 3 trilayers, of which the lowest is held. Its back is bare and relaxed. Here its cell has 72 O, 36 Hf, Si and 4 Br in all, on 1.31 nm², which makes 0.76 of the added species per nm².", "definition": "A binding energy is the energy that takes one electron out of that atom's core shell, with the other electrons relaxed and the nuclei held, as in the main line of an X-ray photoelectron spectrum (XPS). It counts from the clean face's vacuum level, with the substrate's own lines held where they are on the clean face, as spectra are aligned in practice. A measured spectrum counts from the sample's Fermi level, and so lies several eV lower, so it's the distances between the lines here, the substrate's included, that compare with one. A shift is this line less the other, so that a positive one is a higher binding energy. Its initial-state part is the change in the depth of the shell's Kohn–Sham level without a hole, and its final-state part is the rest, which is negative where the hole is better screened. Satellites, multiplets and vibrations are left out.", "method": "Plane-wave PAW DFT in VASP 6.6.1, in r²SCAN, HSE06 and PBEsol, all on that one structure, with a cutoff of 450 eV, real-space projectors, Gaussian smearing of 0.05 eV, the Γ point, and the Coulomb kernel cut off across the vacuum. The PAW files are O, Hf_sv_GW, Si_GW and Br_GW. Each energy is the difference of two self-consistent total energies, with and without the hole (ΔSCF). The hole is spherical and has no spin, and the rest of the core is frozen. The runs have no spin. The electron leaves the slab. Our own classical correction turns the thin slab, with a hole in every cell, into a thick solid with one hole. It treats the hole as a charge in a layered dielectric (after Komsa and Pasquarello, Phys. Rev. Lett. 110, 095505, 2013), whose permittivity is the slab's own answer to a field in r²SCAN. With a hole the bands' fillings are held, with few or no empty bands, so VASP's warnings of too few bands and of their order are expected. The energy is minimised until a step gains under 3 meV, or for at most 16 steps (twice, if those still gain over 30), in PBEsol from the ground state's orbitals, and then in each other functional from the last one's. That aims at the state which grows out of the ground state, though where the hole pulls an empty level down, electrons can drift into it. Charges are Bader's, from critic2, and count the hole's own. They're only a rough guide to a shift, since a hole makes its atom's basin swell, and the border between two atoms of one element moves easily. So a species' gain of Bader electrons overstates what the hole draws from the slab, most of all where its atom is bonded to the surface. A bond here is a distance within about 0.4 Å of the sum of two covalent radii.", "scale": "The calculation gives only differences, so each functional is made to match one measured line of each element, which no shift depends on: Si 2p3/2 at 107.1 eV in SiH4 gas (our estimate from the 107.3 eV that Ozaki et al., 2016 give for Si 2p, which we take for the doublet's centre); Br 3d5/2 at 77.36 eV in HBr gas (as given by Beach, 1985); Hf 4f7/2 at 14.2 eV from the Fermi level in hafnium (as given by the X-Ray Data Booklet), with HSE06 made to match r²SCAN on HfCl4 gas instead; O 1s at 539.9 eV in H2O gas (as given by Ozaki et al., 2016). ", "known_errors": "Our lab check was on OH, water and small molecules on oxides, half of them on TiO₂. r²SCAN missed 14 measured shifts between two lines of one element in one sample by 0.30 eV on average, or 11% of their mean size (HSE06 by 0.31 eV and PBEsol by 0.29 eV), and by 1.1 at most, and had the right sign in 14 of the 14 of 0.2 eV or more. It missed 4 distances between lines of unlike elements by 0.34 eV on average, or 0.16% (HSE06 by 0.26 eV and PBEsol by 0.53 eV), and by 0.5 at most. That met our own marks. It had no case like this one, with such a species on this sort of substrate, so these values' errors may be larger. A transition metal's own line in a compound is less sure: r²SCAN missed 6 measured shifts of Ti, Cr, Fe and Co between gases by 0.45 eV on average, or 18% (HSE06 by 0.30 eV). The scale of Hf is set in a metallic crystal, and carries over to other materials less well. On such scales r²SCAN's binding energies of gases were off from measurements by -0.1 to +0.1 eV for Sn, -1.2 to -0.3 eV for Ti, -1.1 to -0.3 eV for Cr, +0.3 to +0.4 eV for Fe and +0.2 to +0.9 eV for Co (at most 0.3%), and no other element was tested. A distance between such a line and another element's has that error too, and shifts between like compounds should be surer. On the molecules by which we chose the PAW files, r²SCAN's shifts differed on average from those of all-electron PySCF, whose whole core relaxes, by 0.18 eV for Si (7%; 6 molecules; 0.11 eV in the final-state part alone), 0.08 eV for Br (3%; 4 molecules; 0.01 eV in the final-state part alone), 0.04 eV for Hf (2%; 3 molecules; 0.25 eV in the final-state part alone) and 0.03 eV for O (2%; 8 molecules; 0.05 eV in the final-state part alone). In tests on a few insulators and semiconductors, a line moved by 0.03 eV on average and 0.16 at most with the holes twice as far apart, at the same coverage (21 holes, in PBEsol); by 0.03 eV on average and 0.10 at most with a thicker slab (9 holes, in PBEsol); by 0.01 eV on average and 0.08 at most with a finer k-mesh (15 holes, in PBEsol); by 0.03 eV on average and 0.13 at most with a cutoff of 600 eV and exact projectors (9 holes, in r²SCAN). Between our thin slabs of one compound, the distance of the substrate's own lines from each other varies by up to about 0.4 eV (0.7 in SrTiO₃). No shift of a surface species from a free molecule was checked against measurements, and such a one also has the error of the face's vacuum level. The lines are for this coverage, and include the field of the species in the other cells. In three PBEsol tests outside metals, a quarter of the coverage moved a line by 0.14 to 0.37 eV, or 14 to 27% of the species' change to the vacuum level. A line also depends on its structure: bonds 0.02 Å shorter moved one molecule's Hf 4f by 0.22 eV.", "substrate": {"about": "Its own lines are of a hole on one atom near the clean slab's middle, which is only 4 Å under its outermost atoms, moved by their initial-state shifts to the mean of that element's atoms there.", "binding_energy_eV": {"Hf 4f7/2": {"r²SCAN": 21.57, "HSE06": 21.54, "PBEsol": 21.24}, "O 1s": {"r²SCAN": 535.48, "HSE06": 535.48, "PBEsol": 535.65}}, "standard_deviation_of_those_atoms'_levels_in_r²SCAN_eV": {"Hf": 0.1, "O": 0.33}, "electronic_permittivity_in_the_slab's_middle_in_r²SCAN": 4.5, "change_of_the_vacuum_level_from_the_clean_face's_in_r²SCAN_eV": 0.01}, "lines": [{"line": "Si 2p3/2", "atom": "Si1", "which_is": "Si in Br3Si, bonded to 3 Br, and to O of the surface", "atoms_like_it_with_itself": 1, "bond_lengths_ang": {"Br": [2.18, 2.23, 2.23], "surface O": [1.59]}, "height_over_the_clean_face's_outermost_heavy_atom_ang": 1.6, "binding_energy_eV": {"r²SCAN": 108.71, "HSE06": 108.81, "PBEsol": 108.5}, "shifts": [{"from": "free SiBr4's Si bonded to 4 Br", "eV": {"r²SCAN": -0.95, "HSE06": -0.92, "PBEsol": -0.98}, "initial-state_part_in_r²SCAN_eV": -0.1, "final-state_part_in_r²SCAN_eV": -0.85}], "in_r²SCAN": {"bader_charge_without_and_with_the_hole_e": [2.78, 1.93], "species'_gain_of_bader_electrons_with_the_hole": 0.29, "correction_for_the_hole's_images_already_included_eV": 2.66}}, {"line": "Br 3d5/2", "atom": "Br2", "which_is": "Br, bonded to 2 Hf of the surface", "atoms_like_it_with_itself": 1, "bond_lengths_ang": {"surface Hf": [2.69, 3.27]}, "height_over_the_clean_face's_outermost_heavy_atom_ang": 1.1, "binding_energy_eV": {"r²SCAN": 73.55, "HSE06": 73.55, "PBEsol": 73.62}, "shifts": [{"from": "free SiBr4's Br bonded to Si", "eV": {"r²SCAN": -2.99, "HSE06": -2.99, "PBEsol": -2.9}, "initial-state_part_in_r²SCAN_eV": -1.63, "final-state_part_in_r²SCAN_eV": -1.36}], "in_r²SCAN": {"bader_charge_without_and_with_the_hole_e": [-0.68, 0.05], "species'_gain_of_bader_electrons_with_the_hole": 0.23, "correction_for_the_hole's_images_already_included_eV": 2.47}}, {"line": "Br 3d5/2", "atom": "Br3", "which_is": "Br in Br3Si, bonded to Si, and to Hf of the surface", "atoms_like_it_with_itself": 2, "bond_lengths_ang": {"Si": [2.23], "surface Hf": [3.33]}, "height_over_the_clean_face's_outermost_heavy_atom_ang": 1.9, "binding_energy_eV": {"r²SCAN": 75.9, "HSE06": 75.92, "PBEsol": 75.84}, "shifts": [{"from": "free SiBr4's Br bonded to Si", "eV": {"r²SCAN": -0.65, "HSE06": -0.62, "PBEsol": -0.68}, "initial-state_part_in_r²SCAN_eV": 0.44, "final-state_part_in_r²SCAN_eV": -1.09}], "in_r²SCAN": {"bader_charge_without_and_with_the_hole_e": [-0.66, 0.05], "species'_gain_of_bader_electrons_with_the_hole": 0.15, "range_of_the_like_atoms'_initial-state_shifts_from_this_one_eV": [0.0, 0.07], "correction_for_the_hole's_images_already_included_eV": 2.68}}, {"line": "Br 3d5/2", "atom": "Br4", "which_is": "Br in Br3Si, bonded to Si", "atoms_like_it_with_itself": 1, "bond_lengths_ang": {"Si": [2.18]}, "height_over_the_clean_face's_outermost_heavy_atom_ang": 2.9, "binding_energy_eV": {"r²SCAN": 75.92, "HSE06": 75.95, "PBEsol": 75.89}, "shifts": [{"from": "free SiBr4's Br bonded to Si", "eV": {"r²SCAN": -0.62, "HSE06": -0.6, "PBEsol": -0.64}, "initial-state_part_in_r²SCAN_eV": 0.25, "final-state_part_in_r²SCAN_eV": -0.87}], "in_r²SCAN": {"bader_charge_without_and_with_the_hole_e": [-0.65, 0.09], "species'_gain_of_bader_electrons_with_the_hole": 0.14, "correction_for_the_hole's_images_already_included_eV": 2.8}}, {"line": "Hf 4f7/2", "atom": "Hf5", "which_is": "surface Hf bonded to 6 O, and to Br of the species", "atoms_like_it_with_itself": 4, "bond_lengths_ang": {"O": [2.08, 2.12, 2.15, 2.17, 2.18, 2.22], "species Br": [2.69]}, "height_over_the_clean_face's_outermost_heavy_atom_ang": -1.3, "binding_energy_eV": {"r²SCAN": 21.58, "HSE06": 21.55, "PBEsol": 21.23}, "shifts": [{"from": "the substrate's own line", "eV": {"r²SCAN": 0.01, "HSE06": 0.01, "PBEsol": 0.0}, "initial-state_part_in_r²SCAN_eV": 0.03, "final-state_part_in_r²SCAN_eV": -0.02}], "in_r²SCAN": {"bader_charge_without_and_with_the_hole_e": [2.6, 2.7], "range_of_the_like_atoms'_initial-state_shifts_from_this_one_eV": [-0.22, 0.32], "correction_for_the_hole's_images_already_included_eV": 2.29}}, {"line": "O 1s", "atom": "O6", "which_is": "surface O bonded to 2 Hf, and to Si of the species", "atoms_like_it_with_itself": 1, "bond_lengths_ang": {"Hf": [2.21, 2.26], "species Si": [1.59]}, "height_over_the_clean_face's_outermost_heavy_atom_ang": 0.1, "binding_energy_eV": {"r²SCAN": 536.97, "HSE06": 536.96, "PBEsol": 537.02}, "shifts": [{"from": "the substrate's own line", "eV": {"r²SCAN": 1.48, "HSE06": 1.47, "PBEsol": 1.37}, "initial-state_part_in_r²SCAN_eV": 0.86, "final-state_part_in_r²SCAN_eV": 0.62}], "in_r²SCAN": {"bader_charge_without_and_with_the_hole_e": [-1.51, -0.89], "correction_for_the_hole's_images_already_included_eV": 2.5}}], "agreement_of_the_functionals": {"shifts_whose_sign_they_agree_on": 5, "shifts_whose_sign_they_disagree_on": 0, "other_shifts_within_0.1_eV_of_zero_in_one_or_more": 1, "their_mean_span": "0.06 eV, or 6% of the shifts' mean size"}, "clean_face's_top_atoms'_binding_energies_in_r²SCAN_eV": ["O bonded to 2 Hf, 0.0 Å deep: 534.35", "Hf bonded to 6 O, 1.4 Å deep: 21.67", "O bonded to 3 Hf, 0.5 Å deep: 535.17", "Hf bonded to 7 O, 1.4 Å deep: 21.33", "O bonded to 4 Hf, 2.2 Å deep: 535.37", "O bonded to 3 Hf, 1.0 Å deep: 535.04", "O bonded to 3 Hf, 2.5 Å deep: 535.28"], "structure": {"about": "In Å, with z along the outward normal. The atoms with lines are numbered, and the rest of the species and the slab's nearest atoms follow.", "cell_ang": [[11.87, 0.0, 0.0], [-4.945, 11.033, 0.0], [0.0, 0.0, 22.0]], "atoms": ["Si1 0.00 0.00 0.00", "Br2 2.35 4.59 -0.51", "Br3 -0.75 -2.08 0.30", "Br4 1.72 0.30 1.30", "Hf5 1.93 3.54 -2.96", "O6 0.29 0.35 -1.53", "Br -1.64 1.42 0.52", "O -0.03 2.97 -2.55", "O 3.13 5.08 -3.77", "O 2.28 1.51 -3.56", "O 3.96 3.00 -2.43", "O 0.69 5.33 -3.11", "Hf 1.43 -0.45 -3.24", "O 1.51 3.42 -5.13", "Hf -1.41 1.39 -2.60", "O -0.35 0.55 -4.08", "O 0.15 -2.00 -2.85", "O -2.46 -0.50 -2.21", "O 3.16 -0.51 -2.10", "O -3.05 -4.11 -2.14", "Hf 4.93 5.00 -2.49", "O -2.47 3.21 -2.15", "Hf -1.87 -2.59 -2.79", "Hf 2.66 1.63 -5.66", "Hf -1.24 4.76 -2.85", "Hf 2.81 5.04 -5.89", "Hf 1.99 6.95 -3.07", "Hf 4.39 1.05 -2.82", "O 3.94 3.18 -5.83"]}, "run_times": ["the ground state of a slab in VASP, in PBEsol and then r²SCAN and then HSE06, with its answer to a field (113 atoms): 3,125 s on 16 vCPUs (AMD EPYC).", "a core hole of a slab in VASP, in PBEsol and then r²SCAN and then HSE06, 6 runs (113 atoms): 1,374 to 2,314 s each on 16 vCPUs (AMD EPYC, Intel Xeon)."]}